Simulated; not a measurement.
{"title": "Selective deposition: binding and first reactions of MoCl₅ [molybdenum pentachloride] on bare Ru(0001)", "notation": "A star marks what is bound to the surface.", "series": [{"series": "Selective deposition: MoCl₅ [molybdenum pentachloride] on each surface", "what_changes": "the surface"}, {"series": "Selective deposition: each precursor on bare Ru(0001)", "what_changes": "the precursor"}], "method": {"slab": "The slab was cut from the bulk crystal, with 4 atomic layers. The lowest 2 are held at the bulk's places. For this record DFT relaxed all but the 32 held atoms of the slab's 64 (Ru₆₄), in a periodic cell of 10.79 by 10.79 Å at 120° (1.01 nm²) that is 25 Å high.", "dft": "Plane-wave PAW DFT, with a cutoff of 510 eV (around which the plane waves fade out), a 3×3 mesh of k-points shifted from Γ by 0.5 and 0.5 of a step, Gaussian smearing of 0.2 eV and a dipole correction. Each gas is one molecule in a box, at the same cutoff. Structures were converged on r²SCAN+rVV10's own forces, to 0.03 eV/Å unless a doubt says otherwise, by our optimiser, in which a learned potential only chooses the next point. Each energy is then a single point with a search for lower electronic states, magnetic ones included. The values in optB88-vdW, rev-vdW-DF2 and RPBE are such single points on r²SCAN+rVV10's structures, and not those methods' own minima or saddles. RPBE has no dispersion term, so can put a state that dispersion binds, as it does a large adsorbed molecule, far too high.", "search_for_poses": "Poses of the whole molecule were proposed by the learned potential PET-MAD-S 1.6.0 and another learned potential, from 208 starts and by brief heating. DFT relaxed 6 of the lowest. The bound state is the lowest that stayed whole, of those and of the reactions' own starts, and a lower one may exist.", "search_for_reactions": "The sorts of reaction were chosen by rule, from the molecule's groups and the face's sites. Each was searched with the potential PET-MAD (PET-MAD-S 1.6, learned from r²SCAN without spin), with D3(BJ) added, from many docked starts at a few sites of each kind and from the lowest poses, by climbing from half-made bonds and by driving them. DFT followed the likeliest paths of the likeliest sorts, going by their tops and by how firmly their products are held. A product is its own path's, and a lower one may lie at another site. A saddle has a negative curvature in DFT, and was followed down on both sides. No barrier was searched for between the gas, the bound state and a path's own start. A lower path, or another reaction altogether, may exist.", "warnings": "The optimiser's points go through the program's interface for dynamics, which can warn of a trajectory's energy whenever the search jumps to an unrelated structure. A real change of electronic state at a given structure shows against its single point, and is then listed as a doubt.", "states": "All of these are r²SCAN+rVV10's, unless a key names another method. An atom's number is its place in the cell, and a bonded neighbour is any atom within about 1.3 times the sum of the covalent radii, which at a saddle can be a mere contact. Energies count from the surface before the step, with any arriving gas far away. An imaginary wavenumber is from DFT's curvature along a direction that the optimiser's model gave, so its size is a lower limit. Atoms' moments are Hirshfeld's. Where a molecule has no bound empty level, its LUMO is a state of its box. A d band's centre is taken from 10 eV below the Fermi level to 5 eV above. The dipole is the whole cell's, and is positive where its positive end is on top. Lists of vibrations hold the other atoms still, and so can give a smaller imaginary one. Positions are those of the molecule and the atoms that hold it, with the vacuum along +z."}, "known_errors": ["This method's transition states missed our check against measurements: r²SCAN+rVV10 put 18 of 19, mostly of small molecules on silicon and metals, lower against the gas than experiments do, and was off by 0.38 eV on average (76% of their mean size, or 3.7 decades in a rate at 250 °C), and rev-vdW-DF2 by 0.30 eV (59%). A second check judged r²SCAN+rVV10's mean errors by pass marks that we fixed beforehand. Its measurements are mostly of small molecules, and its desorptions mostly of weakly bound ones, near 200 K. The 55 free-energy barriers to desorption from metals were 22% off, mostly too high, which passes, but is no better than guessing one value for all (rev-vdW-DF2 was 30% off, mostly too low, and misses). Without Au and Ag r²SCAN+rVV10's error is 32%, which would miss. The 31 on bare oxides and graphite were 18% off, which passes (rev-vdW-DF2 was 29% off, and misses). The 20 prefactors of desorption were 1.5 decades off, mostly too high, which only just passes, but is no better than guessing one value for all. The 16 free-energy barriers to a first reaction on metals were 26% off, mostly too low, which misses (rev-vdW-DF2 was 26% off, mostly too low, and misses). The 14 free-energy barriers to a layer's decomposition on metals were 51% off, mostly too high, which misses, and is no better than guessing one value for all (rev-vdW-DF2 was 50% off, and misses). The worst was four times too high, in a perfect layer that left its fragments no free site, and 3 more layers gave no value. The 10 chances that a precursor reacts at a collision were 4.2 decades off, too high in 8, which misses, and is no better than guessing one value for all (rev-vdW-DF2 was 4.0 decades off, too high in 8, and misses). About half of those references are our estimates from the dose that saturates a face, whereas the calculation is for its best site. The 12 chances that H₂ or CH₄ reacts at a collision with a metal were 1.6 decades off, too high in 12, which passes (rev-vdW-DF2 was 1.0 decades off, too high in 10, and passes). The 43 full layers' densities were 27% off, which misses. On metals the outcome was right for 42 of 43 molecules that react on heating, and 18 of 27 that leave whole, which misses. Another 5 of its slowest cases hadn't ended. No rate was checked for a precursor of Mo, Ru or Hf, on a native oxide, or for any precursor on a layer.", "In r²SCAN+rVV10, 39 bound states moved by 0.02 eV on average (1% of the binding), and by 0.2 eV at most. The tops of 34 fastest reactions moved by 0.11 eV (11% of the barrier): four were lower by 0.1 to 0.5 eV, and three were higher, the worst by 0.8 and 1.2 eV. Once a slower reaction's top fell by 0.5 eV, which made it the fastest. Both searches share their potentials and their rules for sites, so they can miss the same path.", "Outside the rates, energies are electronic ones, extrapolated to no smearing, with no zero-point, thermal or entropy terms and no spin–orbit coupling. They hold for this slab and coverage, and the slab's size wasn't varied for this case.", "The face is one ideal slab, without steps, defects or impurities other than any that its description names, and it carries one such molecule in each cell.", "These are calculated steps on ideal slabs, and no forecast of whether or where a film grows, even where the methods agree. A rule that we built on such steps called 22 of 50 published cases of selective deposition rightly (44%), where always saying “no selectivity” gets 25."], "binding": {"value": {"quantity": "adsorption energy, which is negative where it binds. With its sign turned it's the barrier to desorption, if none lies in the way of adsorption", "eV": {"r²SCAN+rVV10": -5.96, "optB88-vdW": -5.1, "rev-vdW-DF2": -5.23, "RPBE": -3.0}, "agreement": "The slab's 3 methods with dispersion agree on the sign, and span 0.86 eV, or 14% of r²SCAN+rVV10's value. RPBE, without dispersion, has the same sign as r²SCAN+rVV10."}, "relaxed_poses_above_the_lowest_in_r²SCAN+rVV10_eV": "0.00, 0.08, 0.08, 0.08, 0.13, 0.13. These are the relaxations' own energies, before any search for a lower magnetic state.", "held_by": "3 bonds between its Mo and the face's Ru and 6 bonds between its Cl and the face's Ru", "shortest_distances_Å": {"its Mo to the face's Ru": 2.47, "its Cl to the face's Ru": 2.39}, "its_most_stretched_bond": "Mo–Cl, by 16%", "states": {"the surface alone": {"bonded_neighbours_Å": {"Ru50": "9 Ru at 2.57 to 2.70", "Ru54": "9 Ru at 2.57 to 2.70"}, "bader_charges_e": {"Ru50": -0.06, "Ru54": -0.06}, "work_function_eV": 5.15, "d_band_centres_from_the_fermi_level_eV": {"Ru50": -1.65, "Ru54": -1.65}, "dipole_e_Å": 0.02}, "the free molecule": {"bonded_neighbours_Å": {"Mo65": "Cl70 2.22, Cl69 2.24, Cl66 2.24, Cl68 2.31, Cl67 2.31", "Cl70": "Mo65 2.22"}, "bader_charges_e": {"Mo65": 2.08, "Cl70": -0.38}, "moments_muB": {"molecule": 1.0, "Mo65": 0.79}, "homo_lumo_gap_eV": {"r²SCAN+rVV10": 0.49}}, "the bound molecule": {"bonded_neighbours_Å": {"Ru50": "Cl70 2.39, 9 Ru at 2.63 to 2.77, Mo65 2.90", "Ru54": "Mo65 2.47, 9 Ru at 2.53 to 2.74", "Mo65": "Cl69 2.34, Cl70 2.40, Cl68 2.40, Cl67 2.59, Cl66 2.59, Ru54 2.47, Ru50 2.90, Ru49 2.92", "Cl70": "Ru50 2.39, Mo65 2.40"}, "bader_charges_e": {"Ru50": 0.06, "Ru54": -0.06, "Mo65": 1.5, "Cl70": -0.49, "sum over the atoms from the gas": -1.02}, "moments_muB": {"cell": 0.66, "Ru50": -0.07, "Ru54": -0.15, "Mo65": 1.13, "Cl70": 0.05}, "work_function_eV": 5.7, "dipole_e_Å": -0.31}}, "vibrations": {"method": "r²SCAN+rVV10, harmonic, with imaginary wavenumbers written as negative", "moving_atoms": "Cl5Mo", "zero_point_energy_less_the_reactants_eV": 0.02, "wavenumbers_per_cm": [352, 296, 291, 246, 238, 227, 226, 195, 187, 153, 135, 134, 128, 108, 95, 72, 49, 42]}, "positions_Å": "Ru49 1.33 0.75 12.40; Ru50 -0.04 3.12 12.40; Ru53 4.09 0.77 12.32; Ru54 2.69 3.12 12.22; Ru55 1.36 5.50 12.32; Ru58 5.38 3.08 12.33; Ru59 4.01 5.46 12.33; Mo65 1.90 2.67 14.51; Cl66 4.40 2.02 14.42; Cl67 2.60 5.16 14.43; Cl68 1.30 0.36 14.76; Cl69 2.35 2.92 16.80; Cl70 -0.40 3.31 14.76"}, "reactions": [{"sort": "scission of its Mo–Cl bond", "equation": "MoCl₅ → MoCl₄* + Cl*", "reacting_bonds": {"where_the_path's_search_began": "with only the ligand brought to a Ru atom bonded to nine Ru", "bonds_to_break": ["Mo65–Cl66"], "pairs_that_the_search_drew_together": ["Cl66–Ru49"]}, "outcome": "One saddle was found on the path. The product has a lower form, which a learned potential found and DFT relaxed, and the way to it wasn't calculated. The reaction energy is that form's.", "values": [{"quantity": "barrier, from the bound molecule to the highest saddle", "eV": {"r²SCAN+rVV10": 0.14, "optB88-vdW": 0.14, "rev-vdW-DF2": 0.15, "RPBE": 0.11}, "agreement": "The slab's 3 methods with dispersion span 0.01 eV, or 7% of r²SCAN+rVV10's value."}, {"quantity": "energy of the highest saddle, from the reactants apart", "eV": {"r²SCAN+rVV10": -5.82, "optB88-vdW": -4.96, "rev-vdW-DF2": -5.08, "RPBE": -2.89}, "agreement": "The slab's 3 methods with dispersion agree on the sign, and span 0.86 eV, or 15% of r²SCAN+rVV10's value. RPBE, without dispersion, has the same sign as r²SCAN+rVV10."}, {"quantity": "reaction energy with all the products on the surface, from the reactants apart", "eV": {"r²SCAN+rVV10": -6.77, "optB88-vdW": -5.75, "rev-vdW-DF2": -5.88, "RPBE": -3.42}, "agreement": "The slab's 3 methods with dispersion agree on the sign, and span 1.02 eV, or 15% of r²SCAN+rVV10's value. RPBE, without dispersion, has the same sign as r²SCAN+rVV10."}], "notes": ["Where two minima follow each other on the path, the saddle between them wasn't located. They can differ in conformation or in bonding.", "In the potential, 6 of the 43 paths that were found reached the product with no saddle."], "states": [{"state": "the path's start", "is": "a minimum", "energy_eV": -5.83, "lengths_Å": {"Mo65–Cl66": 2.49, "Cl66–Ru49": 2.57}, "other_bonds_since_the_reactants": "Ru50–Mo65, Ru50–Cl66, Ru51–Cl68, Ru53–Cl67, Ru54–Mo65, Ru54–Cl67, Ru55–Mo65, Ru55–Cl68 and 2 more formed"}, {"state": "intermediate 1", "is": "a minimum", "energy_eV": -5.96, "lengths_Å": {"Mo65–Cl66": 2.59, "Cl66–Ru49": 2.55}, "bonded_neighbours_Å": {"Ru49": "Cl66 2.55, 9 Ru at 2.57 to 2.75", "Mo65": "Cl69 2.34, Cl68 2.40, Cl70 2.40, Cl66 2.59, Cl67 2.59, Ru54 2.47, Ru55 2.90, Ru59 2.92", "Cl66": "Ru50 2.47, Ru49 2.55, Mo65 2.59"}, "bader_charges_e": {"Ru49": 0.06, "Mo65": 1.5, "Cl66": -0.5, "sum over the atoms from the gas": -1.02}, "moments_muB": {"cell": 0.66, "Ru49": -0.03, "Mo65": 1.13, "Cl66": 0.02}, "work_function_eV": 5.7, "dipole_e_Å": -0.31, "other_bonds_since_the_reactants": "Ru50–Cl66, Ru53–Cl67, Ru54–Mo65, Ru55–Mo65, Ru55–Cl68, Ru58–Cl67, Ru59–Mo65 and Ru59–Cl70 formed"}, {"state": "the saddle", "is": "a saddle", "energy_eV": -5.82, "lengths_Å": {"Mo65–Cl66": 3.09, "Cl66–Ru49": 2.46}, "imaginary_wavenumber_per_cm": 118, "bonded_neighbours_Å": {"Ru49": "Cl66 2.46, 9 Ru at 2.58 to 2.74", "Mo65": "Cl69 2.32, Cl70 2.36, Cl68 2.40, Cl67 2.59, Ru54 2.43, Ru55 2.89, Ru59 2.96", "Cl66": "Ru50 2.44, Ru49 2.46"}, "bader_charges_e": {"Ru49": 0.09, "Mo65": 1.47, "Cl66": -0.5, "sum over the atoms from the gas": -1.04}, "moments_muB": {"cell": 0.61, "Ru49": -0.01, "Mo65": 1.11, "Cl66": 0.0}, "work_function_eV": 5.55, "dipole_e_Å": -0.23, "other_bonds_since_the_reactants": "Ru50–Cl66, Ru53–Cl67, Ru54–Mo65, Ru55–Mo65, Ru55–Cl68, Ru58–Cl67, Ru59–Mo65 and Ru59–Cl70 formed"}, {"state": "the path's end", "is": "a minimum", "energy_eV": -6.28, "lengths_Å": {"Mo65–Cl66": 4.12, "Cl66–Ru49": 2.49}, "bonded_neighbours_Å": {"Ru49": "Cl66 2.49, 9 Ru at 2.59 to 2.72", "Mo65": "Cl69 2.29, Cl67 2.44, Cl68 2.46, Cl70 2.48, Ru54 2.30, Ru59 2.86, Ru58 3.12", "Cl66": "Ru61 2.41, Ru49 2.49, Ru50 2.49"}, "bader_charges_e": {"Ru49": 0.08, "Mo65": 1.43, "Cl66": -0.45, "sum over the atoms from the gas": -1.11}, "moments_muB": {"cell": 0.58, "Ru49": -0.01, "Mo65": 0.95, "Cl66": 0.0}, "work_function_eV": 5.4, "dipole_e_Å": -0.15, "other_bonds_since_the_reactants": "Ru50–Cl66, Ru54–Mo65, Ru55–Cl68, Ru58–Mo65, Ru58–Cl67, Ru59–Mo65, Ru59–Cl70 and Ru61–Cl66 formed"}, {"state": "the settled product", "bonded_neighbours_Å": {"Ru49": "Cl66 2.46, 9 Ru at 2.57 to 2.73", "Mo65": "Ru58 2.18, Cl69 2.43, Cl70 2.43, Cl67 2.45, Cl68 2.48", "Cl66": "Ru49 2.46, Ru50 2.48, Ru61 2.53"}, "bader_charges_e": {"Ru49": 0.1, "Mo65": 1.34, "Cl66": -0.48}, "moments_muB": {"cell": 0.84, "Ru49": 0.0, "Mo65": 1.09, "Cl66": 0.0}, "work_function_eV": 4.82, "dipole_e_Å": 0.17}], "vibrations_at_its_top": {"method": "r²SCAN+rVV10, harmonic, with imaginary wavenumbers written as negative", "moving_atoms": "Cl5Mo", "zero_point_energy_less_the_reactants_eV": 0.01, "wavenumbers_per_cm": [363, 308, 292, 253, 237, 222, 221, 189, 152, 137, 132, 126, 109, 100, 70, 46, 37, -112]}, "positions_Å": {"the saddle": "Ru49 1.32 0.80 12.31; Ru50 -0.03 3.09 12.31; Ru53 4.06 0.81 12.33; Ru54 2.68 3.11 12.25; Ru55 1.32 5.49 12.40; Ru58 5.42 3.08 12.32; Ru59 4.06 5.49 12.39; Mo65 2.62 4.00 14.51; Cl66 0.43 1.83 14.36; Cl67 4.47 2.19 14.43; Cl68 0.92 5.67 14.76; Cl69 2.36 3.28 16.70; Cl70 4.33 5.62 14.77", "the settled product": "Ru49 1.33 0.78 12.31; Ru50 -0.01 3.12 12.30; Ru53 4.04 0.75 12.35; Ru54 2.69 3.15 12.29; Ru57 6.78 0.77 12.33; Ru58 5.39 3.12 12.32; Ru59 4.01 5.48 12.31; Ru61 -1.31 0.77 12.30; Ru62 -2.70 3.10 12.31; Ru63 6.75 5.48 12.35; Mo65 5.28 3.16 14.50; Cl66 0.07 1.59 14.25; Cl67 7.40 1.95 14.56; Cl68 3.12 4.38 14.52; Cl69 4.11 1.05 14.83; Cl70 6.51 5.23 14.84"}}], "rates": {"about": "Rates are by transition-state theory, from each named method's energies on r²SCAN+rVV10's structures, with a value for each temperature. The spread is the range of the methods' logarithms. rev-vdW-DF2 and optB88-vdW are close kin, so their agreement shows little. Gases are ideal, with their translation, rigid rotation, symmetry number and spin. Calculated vibrations are r²SCAN+rVV10's harmonic ones, of the whole molecule and of the surface's light atoms that it engages. A small imaginary one counts as real, and any under 50 cm⁻¹ is raised to that. Every site is taken to cover 0.2 nm², to match the calculated one, to ignore its neighbours and to trap each molecule that strikes it while it's empty. Desorption follows from that by detailed balance. “At once” marks a constant over kT/h, about 10¹³ s⁻¹, where this theory fails and no spread is given. A reaction's rate is how fast an unreacted site is converted for good, if that were its only reaction. A product can fall back until its by-product leaves, or until a further step uses it up, which is assumed to take a second. Only the time that a site spends unreacted is counted, so a rate can exceed that step's. The rate includes the wait for a molecule, so it can't exceed the collisions, and methods that all reach that limit may still differ on the barrier. Tunnelling, other conformers and a weakly bound molecule's free gliding are left out, so the spread isn't the whole error. These are single steps on an ideal face, and not rates of growth.", "celsius": [150, 250, 350, 450], "gas_pressure_Pa": 10, "log10_collisions_with_a_site_per_second": [4.2, 4.1, 4.1, 4.1], "the_whole_molecule": {"vibrations": "calculated", "entropy_of_adsorption_J_per_mol_K_at_250_C_and_1_bar": -201, "desorption": {"log10_prefactor_per_second_at_250_C": 18.4, "arrhenius_activation_energy_eV_at_250_C": {"r²SCAN+rVV10": 5.85, "rev-vdW-DF2": 5.12, "optB88-vdW": 4.99}, "log10_rate_constant_per_second": {"r²SCAN+rVV10": [-51.3, -37.9, -28.9, -22.4], "rev-vdW-DF2": [-42.6, -30.9, -23.0, -17.3], "optB88-vdW": [-41.1, -29.7, -22.0, -16.4], "spread": [10.2, 8.2, 6.9, 6.0]}}, "log10_share_of_sites_taken_if_it_did_not_react": {"r²SCAN+rVV10": [0.0, 0.0, 0.0, 0.0], "rev-vdW-DF2": [0.0, 0.0, 0.0, 0.0], "optB88-vdW": [0.0, 0.0, 0.0, 0.0], "spread": [0.0, 0.0, 0.0, 0.0]}}, "reactions": [{"equation": "MoCl₅ → MoCl₄* + Cl*", "vibrations": "calculated", "over_its_transition_state_from_the_bound_molecule": {"log10_prefactor_per_second_at_250_C": 12.7, "arrhenius_activation_energy_eV_at_250_C": {"r²SCAN+rVV10": 0.14, "rev-vdW-DF2": 0.14, "optB88-vdW": 0.14}, "log10_rate_constant_per_second": {"r²SCAN+rVV10": [11.1, 11.4, 11.6, 11.8], "rev-vdW-DF2": [11.0, 11.3, 11.6, 11.7], "optB88-vdW": [11.1, 11.4, 11.6, 11.7], "spread": [0.1, 0.1, 0.0, 0.1]}}, "log10_reverse_rate_constant_per_second": {"r²SCAN+rVV10": [1.2, 3.4, 4.9, 5.9], "rev-vdW-DF2": [3.1, 4.9, 6.1, 7.0], "optB88-vdW": [3.1, 4.9, 6.1, 7.0], "spread": [1.9, 1.5, 1.2, 1.1]}, "log10_chance_that_a_colliding_molecule_reacts_before_it_leaves": {"r²SCAN+rVV10": [0.0, 0.0, 0.0, 0.0], "rev-vdW-DF2": [0.0, 0.0, 0.0, 0.0], "optB88-vdW": [0.0, 0.0, 0.0, 0.0], "spread": [0.0, 0.0, 0.0, 0.0]}, "log10_rate_per_site_per_second": {"r²SCAN+rVV10": [4.2, 4.1, 4.1, 4.1], "rev-vdW-DF2": [4.2, 4.1, 4.1, 4.0], "optB88-vdW": [4.2, 4.1, 4.1, 4.0], "spread": [0.0, 0.0, 0.0, 0.1]}}]}, "run_times": ["placing of the adsorbate's starts, by geometry alone: 3 s on 4 vCPUs (AMD EPYC).", "relaxations with a learned potential, and not DFT, 2 runs (70 atoms): 3 to 25 s each on one shared H100.", "anneals by molecular dynamics, and relaxations with a learned potential, and not DFT, 2 runs (70 atoms): 40 to 45 s each on one shared H100.", "search for poses with the learned potential PET-MAD-S 1.6.0 and D3 (70 atoms): 855 s on 16 vCPUs (AMD EPYC).", "r²SCAN+rVV10 relaxation, with the learned potential PET-MAD choosing the steps (64 atoms): 82 s on 16 vCPUs (AMD EPYC).", "r²SCAN+rVV10 single point, with a search for lower electronic states (64 atoms): 472 s on 16 vCPUs (AMD EPYC).", "r²SCAN+rVV10 relaxation of a molecule in the DFT code, with the learned potential PET-MAD choosing the steps (6 atoms): 102 s on 8 vCPUs (AMD EPYC).", "r²SCAN+rVV10 single point of a molecule in the DFT code, with a search for lower electronic states (6 atoms): 49 s on 8 vCPUs (AMD EPYC).", "r²SCAN+rVV10 relaxation, with the learned potential PET-MAD choosing the steps, 7 runs (70 atoms): 329 to 468 s each on 32 vCPUs (AMD EPYC).", "r²SCAN+rVV10 single point, with a search for lower electronic states, 6 runs (70 atoms): 232 to 373 s each on 32 vCPUs (AMD EPYC).", "search for the step's paths with the learned potential PET-MAD and D3(BJ) (70 atoms): 575 s on 16 vCPUs (Intel Xeon).", "r²SCAN+rVV10 search for saddles and their ends in the DFT code, with the learned potential PET-MAD choosing the steps (70 atoms): 7,194 s on 32 vCPUs (AMD EPYC).", "rev-vdW-DF2 single point, with a search for lower electronic states, 2 runs (70 atoms): 124 to 140 s each on 32 vCPUs (AMD EPYC).", "optB88-vdW single point, with a search for lower electronic states, 2 runs (70 atoms): 125 to 154 s each on 32 vCPUs (AMD EPYC).", "RPBE single point, with a search for lower electronic states, 2 runs (70 atoms): 125 s each on 32 vCPUs (AMD EPYC).", "rev-vdW-DF2 single point of a molecule in the DFT code, with a search for lower electronic states (6 atoms): 35 s on 8 vCPUs (AMD EPYC).", "optB88-vdW single point of a molecule in the DFT code, with a search for lower electronic states (6 atoms): 52 s on 8 vCPUs (AMD EPYC).", "RPBE single point of a molecule in the DFT code, with a search for lower electronic states (6 atoms): 34 s on 8 vCPUs (Intel Xeon).", "rev-vdW-DF2 single point, with a search for lower electronic states (64 atoms): 245 s on 16 vCPUs (AMD EPYC).", "optB88-vdW single point, with a search for lower electronic states (64 atoms): 218 s on 16 vCPUs (AMD EPYC).", "RPBE single point, with a search for lower electronic states (64 atoms): 271 s on 16 vCPUs (AMD EPYC).", "rev-vdW-DF2 single points on 3 structures in the DFT code, with a search for lower electronic states (70 atoms): 457 s on 32 vCPUs (AMD EPYC).", "optB88-vdW single points on 3 structures in the DFT code, with a search for lower electronic states (70 atoms): 447 s on 32 vCPUs (AMD EPYC).", "RPBE single points on 3 structures in the DFT code, with a search for lower electronic states (70 atoms): 329 s on 32 vCPUs (AMD EPYC).", "r²SCAN+rVV10 force constants by finite differences in the DFT code, 3 runs (70 atoms): 1,432 to 1,694 s each on 32 vCPUs (AMD EPYC).", "r²SCAN+rVV10 force constants by finite differences in the DFT code (6 atoms): 429 s on 8 vCPUs (AMD EPYC)."]}